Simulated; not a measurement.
{"formula": "Rb3Mo10O30", "space_group": "C2/m", "property": "magnetic moments under pressure", "method": {"name": "r²SCAN+U (U = 2.7 eV on Mo), from cells of slightly less and more volume with the shape and atoms relaxed, at 0 K", "program": "dft", "known_error": "In our tests of r²SCAN on three strongly magnetic metals, the net moment's fall with pressure was within 12% of the measured one in two of them, but three times too small in YFe₂, and in 29 crystals whose d ln m/d ln V was 1 or more, another meta-GGA found no magnetic order in half, and typically differed by a factor of two in the rest."}, "notes": ["The remaining notes are on the crystal's structure and ground state.", "r²SCAN+U can choose the wrong magnetic order, or give one to a crystal that really has none."], "caution": "Some of these results are doubtful; see the notes after them.", "structure": {"cell": {"a": 18.964, "b": 7.554, "c": 10.252, "beta": 120.13}, "sites": [["Rb", "2a", 0, 0, 0], ["Rb", "4i", 0.3196, 0, 0.7792], ["Mo", "4i", 0.2768, 0, 0.3265], ["Mo", "8j", 0.0769, 0.2434, 0.4583], ["Mo", "8j", 0.1395, 0.2507, 0.844], ["O", "4e", 0.25, 0.25, 0], ["O", "4i", 0.0765, 0, 0.492], ["O", "4i", 0.1423, 0, 0.8267], ["O", "4i", 0.1855, 0, 0.1621], ["O", "4i", 0.2524, 0, 0.4657], ["O", "4i", 0.3436, 0, 0.189], ["O", "4i", 0.4118, 0, 0.5079], ["O", "8j", 0.0399, 0.2571, 0.6447], ["O", "8j", 0.0917, 0.2801, 0.9435], ["O", "8j", 0.095, 0.237, 0.313], ["O", "8j", 0.1832, 0.2589, 0.6596]], "relaxed_in": "r²SCAN+U (U = 2.7 eV on Mo)", "starting_structure": "a calculated one from the Materials Project"}, "values": {"log_moment_slope_with_log_volume": 0.08, "hydrostatic_bulk_modulus_GPa": 31.9}, "ground_state": {"method": "r²SCAN+U", "program": "dft", "energy_above_hull_meV_per_atom": 3, "magnetic_order": "ferromagnetic"}, "notes_on_the_results": {"notes": ["With 2% less and more volume (steps of 0.02 in ln V), and the shape and atoms relaxed, in the same magnetic order, the pressure changes by +0.69 and −0.58 GPa, which is a bulk modulus of 31.9 GPa. Each 1% of volume changes a by 0.75%, b by 0.04% and c by 0.58%, and the angles too.", "The integral of the spin density's size, which is 0.09 μB per atom, changes by −0.17% when squeezed and by +0.14% when stretched, so d ln m/d ln V is 0.08. The net moment doesn't change.", "Its elastic constants didn't settle whether the structure is mechanically stable, and these results are for it with its symmetry kept.", "The remaining notes are on the crystal's structure and ground state.", "The crystal comes out as a metal with its U, which suits insulators: a U favours moments, and an order of charges or orbitals that would open a gap can be missed."]}, "run_times": {"this_property": ["r²SCAN+U relaxation in a fixed cell, 9 runs (43 atoms, 135 k-points, spin-polarised): from 2.5 min to 8.2 min (both of those: 7 steps) on 16 vCPUs, summing to 49 min."]}}